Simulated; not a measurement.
{"formula": "SmCu3Mn4O12", "space_group": "Im-3", "property": "orbital make-up of the electronic states", "method": {"name": "r²SCAN+U (U = 3 eV on Cu and 1.7 eV on Mn), with Löwdin's projections of the states", "program": "our DFT code", "known_error": "In our tests on eleven compounds of Cr to Ni, VASP's U, which acts on other orbitals than our DFT code's, gave the d states 1 to 9 points more of the valence edge, in one made the lowest empty state another band's, and moved the d states' centre up by up to 0.4 eV and the anion's p down by up to 0.6 in the five where those were compared, while another choice of orbitals often changes a share by 10 to 60% of itself."}, "notes": ["Our DFT code projects the states on free atoms' orbitals, made orthogonal by Löwdin's method, and our own script averages over energy, so counts and shares are approximate.", "A shell's centre is the mean energy of the middle 80% of its filled states, over all its element's atoms, and its marks are the means around their 10% and 90% points. Its count includes its share of the bonds, so a formally empty shell has one too.", "What a shell has below the lowest energy that is counted, as in the 2s bands of N, O and F, is left out, so its count can be short.", "Energies are from the Fermi level, and states are counted down to −12 eV. A shell may have gaps between its marks, so its centre is a mean and needn't be a level. Weight in a distant band can pull a mark far out, and the centre too.", "The U lowers the filled states of the shell that it acts on and raises the empty ones, so these figures depend on its size.", "Densities of states are of both spins, and are converged to about 5%, except beside narrow peaks and in dips. Those at the Fermi level are averaged over about 0.1 eV, so beside a steep edge they take in its tail.", "The rest of the states lies in shells that aren't named, such as most elements' outer s, or in no orbital, as between the atoms. Most metals' empty p shells aren't projected on, so their neighbours' counts and shares take in part of that weight.", "The d shell of Sm is wide enough to take in part of the neighbours' states, so its weight in the filled states and at the Fermi level can be too high.", "The remaining notes are on the crystal's structure and ground state.", "Sm is calculated as trivalent, with its 4f electrons held in the core, so their moment and levels are left out. Its PAW file is pslibrary's, regenerated with an added f projector that was set by agreement with VASP.", "r²SCAN+U can choose the wrong magnetic order, or give one to a crystal that really has none."], "caution": "The crystal's structure or ground state is in some doubt; see the notes after the results.", "structure": {"cell": {"a": 7.281}, "sites": [["Sm", "2a", 0, 0, 0], ["Cu", "6b", 0, 0.5, 0.5], ["Mn", "8c", 0.25, 0.25, 0.25], ["O", "24g", 0, 0.1796, 0.2989]], "relaxed_in": "r²SCAN+U (U = 3 eV on Cu and 1.7 eV on Mn)", "starting_structure": "a calculated one from the Materials Project"}, "values": {"filled_shells": {"Sm 5d": {"electrons_per_atom": 1.2, "centre_eV": -4.33, "lower_mark_eV": -7.1, "upper_mark_eV": -2.1}, "Cu 3d": {"electrons_per_atom": 9.2, "centre_eV": -4.23, "lower_mark_eV": -6.5, "upper_mark_eV": -2.5}, "Mn 3d": {"electrons_per_atom": 4.8, "centre_eV": -4.98, "lower_mark_eV": -7.1, "upper_mark_eV": -2.1}, "O 2p": {"electrons_per_atom": 5.0, "centre_eV": -4.17, "lower_mark_eV": -6.9, "upper_mark_eV": -1.8}}, "states_at_the_fermi_level_per_eV_per_atom": 0.14, "mean_states_per_eV_per_atom_in_ranges_from_the_fermi_level": {"−1.5 to 0 eV": 0.14, "−0.3 to 0 eV": 0.13, "0 to 0.3 eV": 0.19, "0 to 1.5 eV": 0.15}, "shares_at_the_fermi_level_percent": {"Mn 3d": 53, "O 2p": 32, "Cu 3d": 5, "the rest": 10}, "states_at_the_fermi_level_per_eV_per_atom_of_its_element": {"Sm 5d": 0.004, "Cu 3d": 0.05, "Mn 3d": 0.39, "O 2p": 0.076}}, "ground_state": {"method": "r²SCAN+U", "program": "our DFT code", "energy_above_hull_meV_per_atom": 0, "magnetic_order_without_4f_moments": "ferrimagnetic"}, "notes_on_the_results": {"notes": ["Within 1.5 eV of the Fermi level the density of states, per eV and atom and averaged over about 0.1 eV, is highest (0.77) at the lower end of that range. Unaveraged, it is under 0.002, as in a gap or a very light band, from about −0.98 to −0.63 eV.", "The remaining notes are on the crystal's structure and ground state.", "The electrons with a U may settle in several states, and this is the lowest that a search found in this cell.", "The ground state's Fermi level lies about 0.6 eV above a gap of about 0.3 eV, with 1 electron between them for every 20 atoms.", "The crystal comes out as a metal with its U, which suits insulators: a U favours moments, and an order of charges or orbitals that would open a gap can be missed."]}, "run_times": {"this_property": ["Our DFT code, r²SCAN+U single point with density of states (20 atoms, 7×7×7 k-mesh, 13×13×13 k-mesh for the density of states, spin-polarised): 38 s on 16 vCPUs (AMD EPYC)."]}}